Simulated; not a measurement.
{"formula": "CaAl2SiO4(OH)4", "space_group": "I4_1/a", "property": "orbital make-up of the electronic states", "method": {"name": "r²SCAN, with Löwdin's projections of the states", "program": "our DFT code", "known_error": "In our tests on 61 crystals, our DFT code and VASP agreed within 0.05 eV on a centre and 1 point on a share nine times in ten, but another choice of orbitals often changes a share by 10 to 60% of itself, and typically moves a centre by 0.1 eV, or by 0.3 for an early metal's d and 0.7 for a metal's p."}, "notes": ["Our DFT code projects the states on free atoms' orbitals, made orthogonal by Löwdin's method, and our own script averages over energy, so counts and shares are approximate.", "A shell's centre is the mean energy of the middle 80% of its filled states, over all its element's atoms, and its marks are the means around their 10% and 90% points. Its count includes its share of the bonds, so a formally empty shell has one too.", "What a shell has below the lowest energy that is counted, as in the 2s bands of N, O and F, is left out, so its count can be short.", "Energies are from the valence-band top, and states are counted down to −12 eV. A shell may have gaps between its marks, so its centre is a mean and needn't be a level. Weight in a distant band can pull a mark far out, and the centre too.", "The shares of the highest filled and the lowest empty state are means over any states that are degenerate with them. Those within 0.3 eV can differ, since a flatter band nearby can outweigh that state.", "The empty d shell of Ca is projected on for the shares, and not for the counts.", "The d shell of Ca is wide enough to take in part of the neighbours' states, so its weight in the filled states can be too high.", "The remaining notes are on the crystal's structure and ground state.", "The gap in r²SCAN is typically 20 to 30% too narrow, by our tests."], "caution": "Some of these results are doubtful; see the notes after them.", "values": {"filled_shells": {"Al 3p": {"electrons_per_atom": 0.7, "centre_eV": -4.28, "lower_mark_eV": -7.1, "upper_mark_eV": -2.0}, "H 1s": {"electrons_per_atom": 0.3, "centre_eV": -6.25, "lower_mark_eV": -7.9, "upper_mark_eV": -3.8}, "Si 3p": {"electrons_per_atom": 0.9, "centre_eV": -3.68, "lower_mark_eV": -5.2, "upper_mark_eV": -1.6}, "O 2p": {"electrons_per_atom": 5.2, "centre_eV": -2.65, "lower_mark_eV": -6.3, "upper_mark_eV": -0.4}}, "shares_within_0.3_eV_of_the_valence_band_top_percent": {"O 2p": 97, "Ca 3d": 1, "the rest": 2}, "shares_within_0.3_eV_of_the_conduction_band_bottom_percent": {"H 1s": 29, "O 2p": 7, "Al 3p": 1, "the rest": 61}, "shares_of_the_highest_filled_state_percent": {"O 2p": 97, "Ca 3d": 1, "the rest": 1}, "shares_of_the_lowest_empty_state_percent": {"H 1s": 29, "O 2p": 5, "the rest": 66}}, "structure": {"origin_choice": 2, "cell": {"a": 4.941, "c": 23.204}, "sites": [["Ca", "4a", 0, 0.25, 0.125], ["Al", "8e", 0, 0.25, 0.2846], ["H", "16f", 0.1175, 0.0635, 0.4665], ["Si", "4b", 0, 0.25, 0.625], ["O", "16f", 0.1312, 0.4951, 0.6634], ["O", "16f", 0.1704, 0.061, 0.22]], "relaxed_in": "r²SCAN", "starting_structure": "a measured one from the Crystallography Open Database"}, "ground_state": {"method": "r²SCAN", "program": "our DFT code", "energy_above_hull_meV_per_atom": 4, "magnetic_order": "none"}, "notes_on_the_results": {"notes": ["The rest of the states lies in shells that aren't named, such as most elements' outer s, or in no orbital, as between the atoms. At the conduction-band bottom it is so large that the named shells are a poor description. Most metals' empty p shells aren't projected on, so their neighbours' counts and shares take in part of that weight."]}, "run_times": {"this_property": ["Our DFT code, r²SCAN single point with density of states, 2 runs (32 atoms, 5×5×5 k-mesh, 12×12×12 k-mesh for the density of states): 35 to 40 s each on 16 vCPUs (AMD EPYC).", "Of these, the runs added for the analysis of the shells (methods run: r²SCAN) used 9.3 vCPU-minutes.", "Of these, the runs added for the analysis of the band edges (methods run: r²SCAN) used 11 vCPU-minutes.", "A calculation may also rest on runs that weren't added for it."]}}